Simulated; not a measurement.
{"formula": "Li2TaNbO6", "space_group": "P4mm", "property": "piezoelectric response", "method": {"name": "r²SCAN, from the Berry phases and stresses of strained cells, the Born charges and the vibrations at Γ, at 0 K", "program": "dft", "known_error": "In our tests of r²SCAN on three crystals like wurtzite, d₃₃ was 2 to 20% from the measured one, and a soft crystal's coefficients, or those whose electrons' and atoms' parts largely cancel, can be much further off."}, "notes": ["The coefficients are the independent ones of one domain, in Voigt's notation, with x along a and y in the plane of a and b. e is for a held strain, and d for a free crystal.", "The values leave out spin–orbit coupling.", "The remaining notes are on the crystal's structure and ground state.", "The gap in r²SCAN is typically 20 to 30% too narrow, by our tests."], "structure": {"cell": {"a": 5.526, "c": 4.07}, "sites": [["Li", "2c", 0.5, 0, 0], ["Ta", "1a", 0, 0, 0.2643], ["Nb", "1b", 0.5, 0.5, 0.2705], ["O", "1a", 0, 0, 0.7101], ["O", "1b", 0.5, 0.5, 0.7084], ["O", "4d", 0.25, 0.25, 0.1854]], "relaxed_in": "r²SCAN", "starting_structure": "a calculated one from the Alexandria database"}, "values": {"largest_longitudinal_e_C_per_m2": 3.01, "largest_longitudinal_d_pC_per_N": 22.8, "largest_shear_d_pC_per_N": 32.5, "size_of_hydrostatic_d_pC_per_N": 14.4, "largest_longitudinal_g_mV_m_per_N": 136, "largest_thickness_coupling_k2_percent": 35.0, "largest_shear_thickness_coupling_k2_percent": 11.6, "largest_clamped_film_e31f_C_per_m2": 1.2, "largest_harvesting_figure_GPa": 9.1, "e_C_per_m2": {"e15": 1.4, "e31": 0.38, "e33": 3.01}, "d_pC_per_N": {"d15": 32.5, "d31": -4.2, "d33": 22.8}, "elastic_constants_GPa": {"C11": 287, "C12": 86.2, "C13": 85.8, "C33": 164, "C44": 42.9, "C66": 134}}, "ground_state": {"method": "r²SCAN", "program": "dft", "energy_above_hull_meV_per_atom": 91, "magnetic_order": "none"}, "notes_on_the_results": {"notes": ["The longitudinal e is largest in size along c, at +3.01 C/m². Of that, −0.21 comes from the electrons with the atoms held, and +3.22 from the atoms' shifts.", "A plate's most nearly longitudinal thickness vibration has a coupling k² of up to 35.0%, with the plate's normal along c. Along it, the static permittivity with the cell held is 11.6, and the stiffness against stretching is 164 GPa. A shear thickness vibration's k² is up to 11.6%, with the normal along (x, y, z) = (0.62, 0.62, 0.49). Its motion is along (x, y, z) = (−0.21, −0.21, 0.96), with an e of 1.48 C/m² in size and a stiffness at zero field of 56.7 GPa. The static permittivity along that normal is 33.3.", "In a film that its substrate holds in the plane, the transverse coefficient e₃₁,f, which is the charge on its faces for a stretch in the plane, is up to 1.20 C/m² in size, with the film's normal along c. With that normal, e₃₁,f is −1.20 C/m² for any stretch in the plane. Of the −1.20, +0.35 comes from the electrons with the atoms held, and −1.55 from the atoms' shifts, to which the vibration at 352 cm⁻¹ (78% O and 14% Nb, by kinetic energy) gives −1.51. The harvesting figure e₃₁,f²/ε is up to 9.1 GPa, with the normal along c, where the film's relative permittivity is 17.9.", "In size, the largest longitudinal d is 22.8 pC/N, along c. The largest voltage coefficient g of a plate with electrodes on its faces, which is d over the free crystal's permittivity, both along its normal, is 136 mV m/N, along c. The largest shear coefficient of any cut is 32.5 pC/N in size, with the field along any direction normal to c, and the shear in a plane that contains the field. The hydrostatic coefficient, which is the polarisation that an equal pressure on all sides gives, is 14.4 pC/N in size. For a field along the polar axis, in whichever sense gives the larger result, the least of the three principal strain coefficients is −4.2 pC/N."]}, "run_times": {"this_property": ["r²SCAN DFPT Γ-point phonons, permittivity and Born charges with their ground state (10 atoms, 175 k-points, 175-point k-mesh for the density and further k-points of its own for the field's response): 22 s on 16 vCPUs (AMD EPYC).", "r²SCAN single point with Berry-phase polarisation, 5 runs (10 atoms, 150 k-points): 10 to 14 s each on 4 vCPUs (AMD EPYC), summing to 58 s.", "Together these used 9.7 vCPU-minutes."]}}